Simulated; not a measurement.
{"formula": "NiCO3", "space_group": "R-3c", "property": "the elastic constants, and the bulk, shear and Young's moduli", "method": {"name": "small strains, starting from the crystal as relaxed in rVV10", "program": "VASP 6.6.1", "run_in": "rVV10", "as_run": ["VASP strained the relaxed crystal, in rVV10."], "by_quantity": ["bulk modulus: rVV10, Hill's mean"], "in_general": "The cell is strained slightly along each independent direction, its atoms are relaxed, and the elastic constants are read from the stresses, in the ground state's own method and magnetic order. The moduli are Hill's means for a dense polycrystal at 0 K. They say how a perfect crystal gives at first, and nothing of when it yields or breaks. Our DFT code, VASP or ABINIT gives the forces and stresses, and our own scripts fit the constants to them. Outside our DFT code they also relax the atoms, and they correct VASP's stress for its cutoff."}, "notes": ["VASP strained the relaxed crystal, in rVV10."], "structure": {"cell": {"a": 4.65, "c": 14.768}, "sites": [["Ni", "6b", 0, 0, 0], ["C", "6a", 0, 0, 0.25], ["O", "18e", 0.2791, 0, 0.25]], "relaxed_in": "rVV10", "starting_structure": "a measured one from the Crystallography Open Database"}, "values": {"bulk_modulus_in_GPa": 135, "shear_modulus_in_GPa": 70, "Young's_modulus_in_GPa": 179}, "notes_on_the_results": {"notes": ["Elastic constants in GPa (atoms relaxed under strains of about 1%, x along a and y in the plane of a and b): C₁₁ = 283, C₁₂ = 98.7, C₁₃ = 84.1, C₃₃ = 162, C₄₄ = 62.4, C₁₄ = 21.5.", "A polycrystal, by Hill's mean: bulk modulus 135 GPa, shear modulus 70.0 GPa, Young's modulus 179 GPa, Poisson's ratio 0.28."]}, "run_times": {"this_calculation": ["The learned potential PET-OMat, finite-difference Hessian to precondition DFT's relaxation, 5 runs (10 atoms): 10 to 11 s each on 4 vCPUs (AMD EPYC), summing to 52 s.", "VASP, rVV10 relaxation in a fixed cell for the elastic constants, 5 runs (10 atoms, 200 k-points, spin-polarised): from 2.4 min (2 steps) to 5.6 min (3 steps) on 16 vCPUs, summing to 22 min.", "Together these used 5.9 vCPU-hours."]}}